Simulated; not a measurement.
{"formula": "ScZr3Mo8", "space_group": "R3m", "property": "relaxed structure and formation energy", "method": {"name": "r²SCAN", "program": "dft", "known_error": "On alloys and other crystals with few anions or none in our tests, it missed measured formation enthalpies by 0.05 eV per atom and volumes by 1.5% on average. Its competing phases and elements may have used any of our builds. Put on one zero, their energies agreed within 0.13 meV per atom in nine of ten, but about one magnetic run in fifty ended in another state."}, "notes": ["A learned potential took the relaxation's first steps, and DFT finished it. No distortion of lower symmetry was looked for, except any that an order of spins or orbitals brings, so the crystal may be unstable against one.", "The hull is built from a list of measured and predicted phases of these elements, in the same method. Most of those were relaxed by a learned potential and then loosely by DFT, which in a few left the potential's cell as it was.", "In our tests the cohesive energies of 22 transition metals missed by 0.4 eV per atom on average, and a compound carries its elements' errors in proportion.", "The states at the Fermi level are averaged over about 0.1 eV.", "A label such as Zr1 counts that element's sites, in the structure's order.", "Our list of phases has no other structure of this formula, so none was compared."], "structure": {"cell": {"a": 5.363, "c": 26.271}, "sites": [["Sc", "3a", 0, 0, 0], ["Zr", "3a", 0, 0, 0.125], ["Zr", "3a", 0, 0, 0.5002], ["Zr", "3a", 0, 0, 0.6252], ["Mo", "3a", 0, 0, 0.3126], ["Mo", "3a", 0, 0, 0.8126], ["Mo", "9b", 0.1667, 0.8333, 0.3958], ["Mo", "9b", 0.1665, 0.8335, 0.896]], "relaxed_in": "r²SCAN", "before_relaxation": {"source": "a guess, made by putting other elements into another crystal's structure, and relaxing or resizing it with learned potentials", "space_group": "R3m", "cell": {"a": 5.378, "c": 26.317}, "sites": [["Sc", "3a", 0, 0, 0], ["Zr", "3a", 0, 0, 0.1246], ["Zr", "3a", 0, 0, 0.4999], ["Zr", "3a", 0, 0, 0.6254], ["Mo", "3a", 0, 0, 0.3127], ["Mo", "3a", 0, 0, 0.8124], ["Mo", "9b", 0.1664, 0.8336, 0.3958], ["Mo", "9b", 0.1666, 0.8334, 0.8957]]}}, "values": {"formation_energy_eV_per_atom": -0.099, "energy_above_hull_meV_per_atom": 0, "cohesive_energy_eV_per_atom": 5.61, "band_gap_eV": 0.0, "states_at_fermi_level_per_eV_per_atom": 0.56, "unenhanced_sommerfeld_coefficient_mJ_per_K2_per_mol_of_atoms": 1.32, "density_g_per_cm3": 8.27, "volume_Å3_per_atom": 18.18, "magnetic_order": "none", "dimensions_of_bonding": 3, "is_polar": true, "nearest_neighbours_Å": {"Mo–Mo": 2.68, "Sc–Mo": 3.14, "Zr–Mo": 3.14}, "neighbours": {"Sc": "12 Mo at 3.14 Å and 4 Zr at 3.28 Å", "Zr1": "12 Mo (9 at 3.14 and 3 at 3.15 Å), 1 Sc at 3.28 Å and 3 Zr at 3.29 Å", "Zr2": "12 Mo (9 at 3.14 and 3 at 3.15 Å) and 4 Zr at 3.29 Å", "Zr3": "12 Mo at 3.14 Å, 3 Sc at 3.28 Å and 1 Zr at 3.29 Å", "Mo1": "6 Mo at 2.68 Å, 3 Sc at 3.14 Å and 3 Zr at 3.14 Å [icosahedron]", "Mo2": "6 Mo at 2.68 Å and 6 Zr at 3.14 Å [icosahedron]", "Mo3": "6 Mo at 2.68 Å, 4 Zr (3 at 3.14 and 1 at 3.15 Å) and 2 Sc at 3.14 Å [icosahedron]", "Mo4": "6 Mo at 2.68 Å, 1 Sc at 3.14 Å and 5 Zr (4 at 3.14 and 1 at 3.15 Å) [icosahedron]"}, "lowest_mixture_of_other_formulas": [{"formula": "ZrMo2", "space_group": "Fd-3m", "share_of_atoms": 0.75, "formation_energy_eV_per_atom": -0.13, "structure_is_from": "the Materials Project"}, {"formula": "Mo", "share_of_atoms": 0.167}, {"formula": "Sc", "share_of_atoms": 0.083}], "energy_above_that_mixture_meV_per_atom": -2}, "notes_on_the_results": {"notes": ["The formation energy is relative to hcp Sc (ferromagnetic in r²SCAN, unlike the real metal; the moments lower that metal by about 40 meV per Sc atom), ω-Zr (lower in r²SCAN than its usual form) and bcc Mo.", "The relaxed crystal is itself among the listed phases, one built by analogy with a form of ScZr₃Mn₈.", "No lower state came from starting with parallel or opposed spins."]}, "run_times": {"relaxation_and_ground_state": ["The learned potential PET-MAD, first guess at the structure, which DFT may not use (12 atoms): 14 s on 4 vCPUs (AMD EPYC).", "r²SCAN single point, 9 runs (12 atoms): from 12 s (196 k-points, light settings) to 41 s (500 k-points) on 4 vCPUs (AMD EPYC), summing to 3.9 min.", "r²SCAN single point, 2 runs (24 atoms, 98 k-points, spin-polarised, light settings): 20 to 21 s each on 16 vCPUs (AMD EPYC).", "r²SCAN relaxation, 2 runs (12 atoms): 12 s (196 k-points, 5 steps) and 16 s (500 k-points, 4 steps) on 16 vCPUs (AMD EPYC).", "r²SCAN single point with band energies (12 atoms, 242 k-points, bands at 98 k-points): 15 s on 16 vCPUs (AMD EPYC).", "Together these used 39 vCPU-minutes."]}}